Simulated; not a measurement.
{"formula": "UN", "space_group": "Fm-3m", "property": "relaxed structure and ground state", "method": {"name": "MS2", "program": "VASP 6.6.1", "in_general": "The crystal is relaxed with density functional theory in VASP, a plane-wave PAW code, using MS2, a meta-GGA functional, with spin. DFT starts from a learned potential's guess (PET-MAD or PET-OMat) where that lies near the starting structure, and from the starting structure too where the guess goes far. A few collinear magnetic orders are tried wherever a moment survives, and the relaxation keeps the starting symmetry unless such an order lowers it. All this is at 0 K, for perfectly ordered crystals, without zero-point energy, spin–orbit coupling, a Hubbard U or long-range dispersion forces. VASP gives the energies, forces and stresses, and our own optimiser moves the atoms and the cell, with the stress corrected for the finite cutoff. In our tests, runs on one structure settled in states up to 0.17 eV per atom apart, and volumes were up to 8% too small.", "caveats": ["The moments on uranium are the spins alone, without the orbital moment, which opposes the spin and is usually as large or larger. The real moments on uranium, and their order, may be quite different, and in many such metals they vanish.", "Spin–orbit coupling, which is left out, splits the 5f bands of uranium, and DFT can miss strong correlation in them, so the real states at the Fermi level may be quite different.", "In our tests on magnetic metals, MS2's runs in VASP on one structure settled in states up to 0.17 eV per atom apart."]}, "notes": ["The moments on uranium are the spins alone, without the orbital moment, which opposes the spin and is usually as large or larger. The real moments on uranium, and their order, may be quite different, and in many such metals they vanish.", "Uranium has no stable isotope, so this crystal is radioactive."], "caution": "Some of these results are doubtful; see the notes after them.", "structure": {"cell": {"a": 4.815}, "sites": [["U", "4a", 0, 0, 0], ["N", "4b", 0.5, 0.5, 0.5]], "relaxed_in": "MS2", "starting_structure": "a measured one from the Crystallography Open Database", "before_relaxation": {"space_group": "Fm-3m", "cell": {"a": 4.89}, "sites": [["U", "4a", 0, 0, 0], ["N", "4b", 0.5, 0.5, 0.5]]}}, "values": {"volume_Å3_per_atom": 13.95, "density_g_per_cm3": 15.0, "formation_energy_eV_per_atom": -1.204, "band_gap_eV": 0.0, "magnetic_order": "ferromagnetic", "net_spin_moment_μB_per_formula_unit": 1.25, "largest_atomic_spin_moment_μB": 1.02}, "measured": ["Measured at an unlisted temperature: a = 4.890 Å (Monatshefte für Chemie 110, 1109, 1979; COD 1537957). The relaxed volume is 4.5% smaller."], "notes_on_the_results": {"notes": ["Relaxed UN: space group Fm-3m, 2 atoms in the primitive cell, 13.95 Å³ per atom, 15.00 g/cm³", "Neighbours: U has 6 N at 2.41 Å and 12 U at 3.40 Å [UN₆ octahedron]. N has 6 U at 2.41 Å.", "Formation energy: −1.204 eV per atom, from α-U (space group Cmcm) and N₂ molecules.", "Magnetism: ferromagnetic, with a net moment of 1.25 μB per formula unit (μ₀M = 0.523 T). The pairs that N bridges at over 140° are U–N–U at 4.82 Å (180°). The moments within atomic spheres, whose radii are about 0.4 of each atom's shortest bond and so grow with it, are U 1.02, N −0.07 μB.", "This is the lowest state found from 15 collinear starts. On the structure relaxed from parallel spins, rougher runs with fewer k-points give the states these energies in meV per U, by the share of U–U pairs that are opposed: parallel, 0; 1/3 at 3.40 Å and 1/3 at 4.81 Å, +25; 1/4 at 3.40 Å and half at 4.81 Å, +26; half at 3.40 Å and all at 4.81 Å, +49. With each relaxed and with the full k-points, the best other state of short period lies 49 meV per U higher. An order that turns over less often, as with two layers up and two down, or unevenly, as with one spin in four, lies closer to parallel spins, at +26 meV per U with the full k-points, but isn't counted as the best other state. The list leaves out further states, from +58 up.", "The fillings of the 5f orbitals in these states weren't compared, so some of the difference between them may not be a coupling of the spins. A test from parallel spins can end in the filling that they have here, and so can't rule that out.", "Band gap (MS2): none, so it is a metal. The density of states at the Fermi level, averaged over about 0.1 eV, is 1.63 per eV per atom. Its spin polarisation is 65%, in favour of the majority spin. Spin–orbit coupling, which is left out, splits the 5f bands of uranium, and DFT can miss strong correlation in them, so the real states at the Fermi level may be quite different."]}, "run_times": {"this_calculation": ["VASP, MS2 single point, 19 runs (light settings): from 23 s (2 atoms, 11×11×11 k-mesh) to 5.1 min (8 atoms, 432 k-points, spin-polarised) on 4 vCPUs (AMD EPYC), summing to 35 min.", "VASP, MS2 single point, 2 runs (8 atoms, 1,024 k-points, spin-polarised): 3.9 to 5.8 min each on 16 vCPUs.", "The learned potential PET-OMat, finite-difference Hessian to precondition DFT's relaxation, 6 runs: from 7 s (2 atoms) to 11 s (4 atoms) on 4 vCPUs (AMD EPYC), summing to 55 s.", "VASP, MS2 relaxation, 2 runs (2 atoms, spin-polarised, 3 steps): 2.0 min (12×12×12 k-mesh) and 4.2 min (16×16×16 k-mesh) on 4 vCPUs (AMD EPYC).", "VASP, MS2 relaxation, 4 runs (spin-polarised): from 2.6 min (4 atoms, 432 k-points, 3 steps) to 7.0 min (4 atoms, 2,048 k-points, 3 steps) on 16 vCPUs, summing to 17 min.", "VASP, MS2 single point with band energies (2 atoms, 16×16×16 k-mesh, bands at 145 k-points, spin-polarised): 2.0 min on 4 vCPUs (AMD EPYC).", "Together these used 10 vCPU-hours."]}}